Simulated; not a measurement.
{"formula": "Ba2In2Se5", "space_group": "Pbca", "property": "relaxed structure and formation energy", "method": {"name": "r²SCAN+rVV10", "program": "dft", "known_error": "On compounds with a large volume per atom in our tests, it missed measured formation enthalpies by 0.06 eV per atom and volumes by 1.7% on average. Its competing phases and elements may have used any of our builds. Put on one zero, their energies agreed within 0.13 meV per atom in nine of ten, but about one magnetic run in fifty ended in another state."}, "notes": ["A learned potential took the relaxation's first steps, and DFT finished it. No distortion of lower symmetry was looked for, except any that an order of spins or orbitals brings, so the crystal may be unstable against one.", "The hull is built from a list of measured and predicted phases of these elements, in the same method. Most of those were relaxed by a learned potential and then loosely by DFT, which in a few left the potential's cell as it was.", "A label such as Ba1 counts that element's sites, in the structure's order.", "The formation energy is relative to bcc Ba, fcc In and trigonal Se.", "Our list of phases has no other structure of this formula, so none was compared.", "The gap in r²SCAN+rVV10 is typically 20 to 30% too narrow, by our tests."], "structure": {"cell": {"a": 12.254, "b": 13.684, "c": 13.19}, "sites": [["Ba", "8c", 0.0053, 0.1916, 0.0306], ["Ba", "8c", 0.2495, 0.6902, 0.7452], ["In", "8c", 0.0604, 0.5512, 0.1942], ["In", "8c", 0.2285, 0.0272, 0.465], ["Se", "8c", 0.002, 0.7268, 0.2162], ["Se", "8c", 0.0676, 0.5743, 0.8935], ["Se", "8c", 0.0888, 0.0262, 0.8758], ["Se", "8c", 0.2326, 0.0434, 0.146], ["Se", "8c", 0.2419, 0.212, 0.4879]], "relaxed_in": "r²SCAN+rVV10", "before_relaxation": {"source": "a measured one from the Crystallography Open Database", "space_group": "Pbca", "cell": {"a": 12.225, "b": 13.657, "c": 13.182}, "sites": [["Ba", "8c", 0.0049, 0.1926, 0.0299], ["Ba", "8c", 0.2496, 0.6904, 0.744], ["In", "8c", 0.0602, 0.5511, 0.1957], ["In", "8c", 0.2281, 0.0267, 0.4651], ["Se", "8c", 0.0022, 0.7264, 0.2174], ["Se", "8c", 0.0675, 0.5734, 0.8928], ["Se", "8c", 0.0906, 0.0261, 0.876], ["Se", "8c", 0.2334, 0.0431, 0.1449], ["Se", "8c", 0.2403, 0.2113, 0.4874]]}}, "values": {"formation_energy_eV_per_atom": -1.519, "energy_above_hull_meV_per_atom": 0, "cohesive_energy_eV_per_atom": 4.1, "band_gap_eV": 1.91, "gap_is_direct": true, "least_direct_gap_eV": 1.91, "density_g_per_cm3": 5.4, "volume_Å3_per_atom": 30.72, "magnetic_order": "none", "dimensions_of_bonding": 3, "is_polar": false, "nearest_neighbours_Å": {"In–Se": 2.52, "Ba–Se": 3.22}, "neighbours": {"Ba1": "8 Se at 3.22 to 3.77 Å", "Ba2": "8 Se at 3.26 to 3.88 Å [1 more Se at 4.59 Å]", "In1 and In2": "4 Se at 2.52 to 2.64 Å [InSe₄, with angles of 94 to 129°]", "Se1 and Se5": "1 In at 2.52 to 2.55 Å and 4 Ba at 3.23 to 3.47 Å", "Se2": "2 In at 2.59 and 2.60 Å (106° apart) and 2 Ba at 3.36 and 3.47 Å", "Se3": "2 In at 2.63 and 2.64 Å (114° apart) and 3 Ba (1 at 3.22, 1 at 3.43 and 1 at 3.45 Å)", "Se4": "2 In at 2.62 Å (93° apart) and 3 Ba (1 at 3.46, 1 at 3.77 and 1 at 3.88 Å)"}, "shortest_distances_of_other_pairs_Å": {"In–In": 3.81}, "lowest_mixture_of_other_formulas": [{"formula": "BaIn2Se4", "space_group": "Fddd", "share_of_atoms": 0.778, "formation_energy_eV_per_atom": -1.252, "structure_is_from": "the Materials Project"}, {"formula": "BaSe", "space_group": "Fm-3m", "share_of_atoms": 0.222, "formation_energy_eV_per_atom": -2.395, "structure_is_from": "the Materials Project"}], "energy_above_that_mixture_meV_per_atom": -13}, "measured": ["Measured at an unlisted temperature: a = 12.225 Å, b = 13.657 Å and c = 13.182 Å (Eisenmann and Hofmann, Zeitschrift für anorganische und allgemeine Chemie 580, 151, 1990; COD 1539701). The relaxed volume is 0.5% larger. In the measured cell, the relaxed fractional coordinates put every atom within 0.03 Å of its measured place.", "Measured: volume 30.57 Å³/atom (diffraction)."], "notes_on_the_results": {"notes": ["Through its 8 Se, Ba1 shares faces with 3 Ba, edges with 2 Ba and 3 In, and corners with 6 Ba and 6 In. Through its 8 Se, Ba2 shares faces with 3 Ba, edges with 1 Ba and 4 In, and corners with 8 Ba and 4 In. Through its 4 Se, In1 shares edges with 3 Ba, and corners with 6 Ba and 3 In (In–Se–In 93 to 114°). Through its 4 Se, In2 shares edges with 4 Ba, and corners with 4 Ba and 3 In (In–Se–In 93 to 114°).", "The relaxed crystal is itself among the listed phases, one from the Materials Project, and the Materials Project or the COD lists a sample in its space group.", "No moments survive from a start with parallel spins.", "The band gap is direct, at Γ."]}, "run_times": {"relaxation_and_ground_state": ["The learned potential PET-MAD, first guess at the structure, which DFT may not use (72 atoms): 16 s on 4 vCPUs (Intel Xeon).", "r²SCAN+rVV10 single point, 2 runs (72 atoms): 2.6 min (3×3×3 k-mesh) and 4.2 min (4 k-points, spin-polarised) on 4 vCPUs (Intel Xeon 6975P-C).", "r²SCAN+rVV10 relaxation (72 atoms, 4 k-points, 6 steps): 7.7 min on 4 vCPUs (AMD EPYC 7R43).", "r²SCAN+rVV10 single point with band energies (72 atoms, 4 k-points, bands at 42 k-points): 2.0 min on 16 vCPUs (AMD EPYC).", "r²SCAN+rVV10 single point with band energies (72 atoms, 4 k-points, bands at 5 k-points): 2.6 min on 4 vCPUs (Intel Xeon 6975P-C).", "Together these used 1.7 vCPU-hours."]}}